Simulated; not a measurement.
{"layers_of": "Cp", "formula": "C5H5", "series": "Only the coverage changes.", "abbreviations": {"Cp": "cyclopentadienyl, C5H5"}, "face": "Ti₅Si₃(0001)", "about": "Part of a network of reactions for the thermal atomic layer deposition of Ti5Si3 on itself. The slab was cut from the crystal at rev-vdW-DF2's lattice (a = 7.444, c = 5.105 Å), and is 7.7 Å thick, with its lowest 53% of atoms held and Si and Ti outermost. In rev-vdW-DF2 it had the lowest surface energy of 13 endings of 3 low-index faces that aren't polar, each in its smallest cell, at chemical potentials midway between those of the film's equilibria with its two neighbouring solids. It's a magnet in rev-vdW-DF2, with up to 0.3 μB on an atom, and the learned potentials that proposed its structures take no spin. In rev-vdW-DF2's tests of this slab with Cl, CO and an adatom, a finer k-mesh than the energies' moved an energy of adsorption by up to 0.005 eV (0.2%), and more held layers by 0.08 eV (3.8%), where the percentages are of those energies' mean size. The moments lie in the slab's held underside, and the calculated crystal has none. They vary by a few μB a cell with the method and the k-mesh, at little cost in energy. r²SCAN+rVV10 would make the clean slab a stronger magnet, and 10 meV an atom lower than without spin, but that state isn't used.", "method": "Plane-wave PAW DFT in our DFT code. rev-vdW-DF2 made the structures and vibrations, from starts that learned potentials proposed, and r²SCAN+rVV10, optB88-vdW and RPBE are single points on those structures. optB88-vdW is close kin to rev-vdW-DF2, so their agreement shows little. RPBE has no dispersion, so it binds large fragments too weakly, to the slab and to each other. A star marks what is adsorbed. Energies are electronic, with no zero-point energy unless they say so. PET-MAD ran with D3 dispersion. The slab is Ti54Si36, with its lowest 48 atoms held, in a cell of 1.44 nm² by 27.5 Å, with a dipole correction. Its k-mesh is 2×2 shifted for structures and 2×2 shifted for energies, which are extrapolated from a Gaussian smearing of 0.2 eV. Each energy had a search for lower electronic states. rev-vdW-DF2's also tested for a magnet, and the other methods have spin only where it found one. Each layer is the lowest that was found with every copy whole and touching the slab, and with no atom of the slab over about 1.8 Å from its site. It has to repeat with the cell, so an order that doesn't fit is missed. Copies may not come within bonding distance, of about 1.25 single bonds, except by metal, Si or B atoms, or as bare P. Nothing here tests a layer against breaking up, or against a compound of the film. The cell holds only a few copies, and some counts can't pack evenly in it. So where the binding jumps, and by how much, depends on the cell as well as on the ligand. ", "known_errors": ["Against 9 binding energies of H, O and small molecules on Ru, Rh and Ir, derived from measurements, the mean absolute error was 0.33 eV (29% of the mean size) in rev-vdW-DF2, 0.49 (43%) in r²SCAN+rVV10, 0.33 (29%) in optB88-vdW and 0.29 (25%) in RPBE. In rev-vdW-DF2, all of them were too strong. RPBE's error is mostly that of NH₃ and two alkanes, which it binds too weakly or not at all. In rev-vdW-DF2, 7 differences between them of over 0.2 eV (0.61 on average) were 25% off, and 100% had the right sign. So rev-vdW-DF2 missed our pass mark (0.2 eV and 25%, with differences under 50% off and 85% right in sign). Trends between faces are barely tested. No measured case had a halogen, a precursor or a large ligand, or was on Mo or a compound.", "Against the 7 densest layers seen in vacuum on Ru and Rh, the mean absolute error was 0.10 of a layer (17% of the mean size) in rev-vdW-DF2, 0.14 (23%) in r²SCAN+rVV10, 0.10 (17%) in optB88-vdW and 0.08 (14%) in RPBE. Ours end where one more molecule binds by under 30 kT, partly at assumed temperatures, and Cl's and Br's were 56% and 31% too dense in rev-vdW-DF2, though slow sticking may limit the measured ones. Against 2 measured falls of binding with coverage on Ru, the mean absolute error was 0.18 eV (41% of the mean size) in rev-vdW-DF2, 0.15 (34%) in r²SCAN+rVV10, 0.18 (40%) in optB88-vdW and 0.07 (16%) in RPBE. So rev-vdW-DF2 met our pass mark (20% in the layers, and 0.2 eV and 50% in the falls). No measured case was of a large ligand, or on Mo or a compound.", "For 42 random fragments and faces, a search twice as long from another seed differed by 0.010 eV a copy on average over 216 counts (4% of their mean change with coverage), and 0.24 at worst, where no atom of the slab had moved by over 0.8 Å. Where one had, it was 0.037 eV a copy on average over 69 counts (11% of their mean change with coverage), and 0.23 at worst.", "In 54 random cases with no spin in the narrower cells, VASP's r²SCAN+rVV10 gave the changes in a copy's mean energy with coverage within 0.011 eV of this program's on average (2.4% of their mean size), and 0.05 eV at worst."], "search": "At each count the learned potential PET-MAD began 48 to 112 relaxations, of ordered and random arrangements and of changes to the lowest. Another learned potential also ranked the lowest, with short anneals. DFT relaxed up to 5 of each count, and a lower one may exist.", "reaction": "5 CH4(g) → (Cp)* + 7.5 H2(g)", "how_to_read": "A further copy's energy is the mean for those added since the row before. Structures have z from the clean slab's highest atom, and leave out H. Distances between copies leave out H.", "clean_face_in_rev-vdW-DF2": {"sides_Å": [[12.89, 0.0], [-6.45, 11.17]], "repeats_of_its_smallest_cell": 3, "work_function_eV": 4.54, "highest_atoms_Å": "Ti 4.30 7.44 -1.14; Ti 4.30 0.00 -1.13; Ti -2.15 3.72 -1.13; Ti 2.15 3.72 -1.13; Ti -4.30 7.44 -1.14; Ti 8.60 0.00 -1.13; Ti 0.00 5.57 -0.20; Ti 6.45 9.29 -0.20; Ti 6.45 1.84 -0.20; Ti 4.82 4.66 -0.20; Ti -1.62 8.38 -0.20; Ti 11.27 0.94 -0.21; Ti 1.63 8.38 -0.20; Ti 1.63 0.94 -0.20; Ti 8.08 4.66 -0.20; Si 0.00 2.87 0.00; Si 6.45 6.60 0.00; Si 0.00 10.32 0.00; Si 2.49 6.01 0.00; Si -3.96 9.73 0.00; Si 8.94 2.28 0.00; Si 3.96 9.73 0.00; Si 3.96 2.28 0.00; Si -2.49 6.01 0.00"}, "layers": [{"copies": 1, "per_nm²": 0.7, "each_further_copy_eV": {"rev-vdW-DF2": 3.71, "r²SCAN+rVV10": 4.43, "optB88-vdW": 3.76, "RPBE": 5.49, "range": "1.78 eV, 41% of their mean size (0.72 eV without RPBE)", "signs": "agree"}, "in_rev-vdW-DF2": {"copies_by_their_bonds": {"C to 1 Ti (×3); C to 2 Ti (×2)": 1}, "bonds_to_the_slab_Å": {"C–Ti": "2.33 to 2.57"}, "mean_bader_charge_e": -0.69, "work_function_eV": 4.17, "moment_of_the_cell_μB": {"clean": 1.9, "with_it": 2.46}, "largest_move_of_a_slab_atom_Å": 0.41, "structure_Å": "C -0.08 8.24 1.87; C 0.85 9.26 2.29; C 2.10 8.64 2.53; C 1.97 7.25 2.29; C 0.62 6.99 1.86"}}, {"copies": 2, "per_nm²": 1.4, "each_further_copy_eV": {"rev-vdW-DF2": 3.76, "r²SCAN+rVV10": 4.5, "optB88-vdW": 3.8, "RPBE": 5.58, "range": "1.82 eV, 41% of their mean size (0.74 eV without RPBE)", "signs": "agree"}, "mean_of_all_copies_eV": {"rev-vdW-DF2": 3.73, "r²SCAN+rVV10": 4.46, "optB88-vdW": 3.78, "RPBE": 5.54}, "in_rev-vdW-DF2": {"copies_by_their_bonds": {"C to 1 Ti (×3); C to 2 Ti (×2)": 2}, "bonds_to_the_slab_Å": {"C–Ti": "2.33 to 2.58"}, "to_the_nearest_other_copy_Å": "5.21", "work_function_eV": 3.88, "moment_of_the_cell_μB": {"clean": 1.9, "with_it": 1.97}, "largest_move_of_a_slab_atom_Å": 0.43, "structure_Å": "C 1.14 5.75 2.32; C -0.02 4.98 2.55; C -1.16 5.79 2.31; C -0.70 7.09 1.91; C 0.74 7.07 1.91; C 7.60 9.56 2.31; C 6.44 8.78 2.56; C 5.30 9.57 2.31; C 5.73 10.86 1.87; C 7.17 10.86 1.88"}}, {"copies": 3, "per_nm²": 2.1, "each_further_copy_eV": {"rev-vdW-DF2": 4.14, "r²SCAN+rVV10": 4.84, "optB88-vdW": 4.14, "RPBE": 5.97, "range": "1.83 eV, 38% of their mean size (0.70 eV without RPBE)", "signs": "agree"}, "mean_of_all_copies_eV": {"rev-vdW-DF2": 3.87, "r²SCAN+rVV10": 4.59, "optB88-vdW": 3.9, "RPBE": 5.68}, "in_rev-vdW-DF2": {"copies_by_their_bonds": {"C to 1 Ti (×3); C to 2 Ti (×2)": 2, "C to 1 Ti (×2); C to 3 Ti": 1}, "bonds_to_the_slab_Å": {"C–Ti": "2.27 to 2.65"}, "to_the_nearest_other_copy_Å": "4.13 to 4.48", "mean_bader_charge_e": -0.75, "work_function_eV": 3.7, "moment_of_the_cell_μB": {"clean": 1.9, "with_it": 1.27}, "largest_move_of_a_slab_atom_Å": 0.49, "structure_Å": "C 7.60 9.53 2.32; C 6.46 8.73 2.56; C 5.30 9.51 2.34; C 5.72 10.82 1.92; C 7.15 10.83 1.91; C 5.17 2.12 2.42; C 4.44 3.36 2.42; C 5.33 4.42 2.15; C 6.61 3.81 1.76; C 6.52 2.40 2.16; C -1.15 5.81 2.37; C 0.01 5.05 2.61; C 1.15 5.85 2.36; C 0.69 7.14 1.92; C -0.74 7.12 1.93"}}, {"copies": 4, "per_nm²": 2.8, "mean_of_all_copies_eV": {"rev-vdW-DF2": 4.4, "r²SCAN+rVV10": 5.13, "optB88-vdW": 4.38, "RPBE": 6.17}, "in_rev-vdW-DF2": {"copies_by_their_bonds": {"C to 1 Ti (×3); C to 2 Ti (×2)": 1, "C to 1 Si and 2 Ti; C to 1 Ti": 1, "C to 1 Ti (×5)": 1, "C to 1 Ti (×2); C to 3 Ti": 1}, "bonds_to_the_slab_Å": {"C–Si": "2.24", "C–Ti": "2.22 to 2.65"}, "to_the_nearest_other_copy_Å": "3.33 to 3.68", "mean_bader_charge_e": -0.7, "work_function_eV": 3.82, "moment_of_the_cell_μB": {"clean": 1.9, "with_it": 1.32}, "largest_move_of_a_slab_atom_Å": 0.96, "structure_Å": "C 5.32 9.67 2.38; C 6.46 8.88 2.65; C 7.62 9.63 2.36; C 7.21 10.92 1.88; C 5.77 10.95 1.89; C 9.53 4.05 2.89; C 9.95 2.71 3.01; C 9.03 1.89 2.35; C 7.98 2.73 1.76; C 8.33 4.09 2.18; C 3.64 3.80 2.73; C 3.08 5.08 2.57; C 4.12 6.04 2.68; C 5.33 5.34 2.92; C 5.04 3.95 2.94; C 1.11 8.08 2.09; C 0.62 9.37 2.35; C -0.82 9.34 2.36; C -1.25 8.03 2.11; C -0.06 7.26 1.68"}}, {"copies": 5, "per_nm²": 3.5, "mean_of_all_copies_eV": {"rev-vdW-DF2": 4.8, "r²SCAN+rVV10": 5.53, "optB88-vdW": 4.76, "RPBE": 6.54}, "in_rev-vdW-DF2": {"copies_by_their_bonds": {"C to 1 Ti (×2); C to 3 Ti; H to 1 Ti": 1, "C to 1 Ti (×2); C to 3 Ti": 1, "C to 1 Ti (×2)": 1, "C to 1 Ti (×3); C to 2 Ti (×2); H to 1 Ti": 1, "C to 1 Ti": 1}, "bonds_to_the_slab_Å": {"C–Ti": "2.26 to 2.66", "H–Ti": "1.97 to 2.13"}, "to_the_nearest_other_copy_Å": "3.12 to 3.74", "mean_bader_charge_e": -0.63, "work_function_eV": 4.39, "moment_of_the_cell_μB": {"clean": 1.9, "with_it": 1.23}, "largest_move_of_a_slab_atom_Å": 0.55, "structure_Å": "C 1.15 1.01 2.19; C 0.70 2.11 2.92; C -0.71 2.10 2.92; C -1.16 1.00 2.17; C 0.01 0.26 1.65; C -1.22 8.07 2.15; C -0.79 9.38 2.40; C 0.66 9.39 2.40; C 1.12 8.09 2.14; C -0.05 7.28 1.75; C 7.86 9.31 3.73; C 7.55 8.48 2.64; C 6.11 8.40 2.56; C 5.58 9.17 3.64; C 6.65 9.72 4.35; C 6.58 4.07 1.91; C 7.35 5.20 2.32; C 8.70 4.80 2.45; C 8.79 3.42 2.16; C 7.48 2.95 1.82; C 3.95 5.72 2.77; C 4.70 5.57 3.95; C 4.64 4.21 4.35; C 3.87 3.51 3.42; C 3.41 4.43 2.41"}}, {"copies": 6, "per_nm²": 4.2, "each_further_copy_eV": {"rev-vdW-DF2": 6.3, "r²SCAN+rVV10": 7.05, "optB88-vdW": 6.07, "RPBE": 8.06, "range": "1.99 eV, 29% of their mean size (0.98 eV without RPBE)", "signs": "agree"}, "mean_of_all_copies_eV": {"rev-vdW-DF2": 5.05, "r²SCAN+rVV10": 5.78, "optB88-vdW": 4.98, "RPBE": 6.8}, "in_rev-vdW-DF2": {"copies_by_their_bonds": {"C to 1 Ti (×2); C to 3 Ti; H to 1 Ti": 3, "C to 1 Ti (×2)": 2, "C to 1 Ti": 1}, "bonds_to_the_slab_Å": {"C–Ti": "2.30 to 2.59", "H–Ti": "1.96 to 1.98"}, "to_the_nearest_other_copy_Å": "3.09 to 3.17", "mean_bader_charge_e": -0.59, "work_function_eV": 4.52, "moment_of_the_cell_μB": {"clean": 1.9, "with_it": 1.2}, "largest_move_of_a_slab_atom_Å": 0.55, "structure_Å": "C -1.12 8.44 2.17; C -0.67 9.55 2.87; C 0.75 9.55 2.86; C 1.18 8.42 2.16; C 0.03 7.68 1.65; C 1.13 0.83 2.19; C 0.65 1.74 3.13; C -0.77 1.69 3.13; C -1.18 0.74 2.21; C -0.01 0.10 1.57; C 9.34 4.24 2.48; C 8.84 3.36 3.48; C 7.96 4.07 4.30; C 7.88 5.40 3.83; C 8.74 5.52 2.70; C 6.27 3.62 1.65; C 6.19 2.25 2.16; C 5.01 2.09 2.90; C 4.33 3.33 2.92; C 5.06 4.27 2.19; C 7.15 8.99 3.58; C 6.65 8.22 2.48; C 5.21 8.23 2.57; C 4.87 9.04 3.67; C 6.06 9.49 4.29; C 1.23 4.77 2.49; C -0.20 4.66 2.55; C -0.63 5.41 3.69; C 0.50 5.97 4.29; C 1.64 5.60 3.56"}}, {"copies": 7, "per_nm²": 4.9, "mean_of_all_copies_eV": {"rev-vdW-DF2": 5.36, "r²SCAN+rVV10": 6.11, "optB88-vdW": 5.3, "RPBE": 7.15}, "in_rev-vdW-DF2": {"copies_by_their_bonds": {"C to 1 Ti": 2, "C to 1 Ti (×3); C to 2 Ti (×2)": 1, "C to 1 Ti (×3); C to 2 Ti (×2); H to 1 Ti": 1, "C to 1 Ti (×2); C to 3 Ti; H to 1 Ti": 1, "C to 1 Si": 1, "C to 1 Ti (×2)": 1}, "bonds_to_the_slab_Å": {"C–Si": "2.06", "C–Ti": "2.29 to 2.65", "H–Ti": "1.94 to 2.09"}, "to_the_nearest_other_copy_Å": "2.91 to 3.13", "mean_bader_charge_e": -0.6, "work_function_eV": 4.61, "moment_of_the_cell_μB": {"clean": 1.9, "with_it": 1.21}, "largest_move_of_a_slab_atom_Å": 0.85, "structure_Å": "C -0.34 7.60 1.77; C -1.73 7.41 2.12; C -2.34 8.68 2.24; C -1.36 9.67 2.01; C -0.11 9.03 1.73; C 6.86 1.24 2.45; C 5.74 2.09 2.34; C 6.19 3.39 1.91; C 7.61 3.32 1.79; C 8.02 1.99 2.13; C 0.14 0.06 1.48; C -0.99 0.75 2.15; C -0.54 1.56 3.17; C 0.88 1.56 3.15; C 1.31 0.73 2.13; C 7.58 8.53 4.63; C 8.25 7.42 4.02; C 7.74 7.24 2.76; C 6.74 8.26 2.49; C 6.66 9.03 3.74; C 2.46 8.22 3.26; C 1.66 8.69 4.26; C 1.97 10.08 4.50; C 2.96 10.46 3.64; C 3.36 9.31 2.78; C -2.13 4.62 3.75; C -1.04 5.23 4.45; C 0.10 5.15 3.65; C -0.27 4.53 2.39; C -1.67 4.16 2.52; C 3.71 3.84 3.84; C 4.71 4.61 4.47; C 4.99 5.71 3.66; C 4.16 5.64 2.49; C 3.34 4.46 2.63"}}], "denser_layers": "The search stopped once further copies bound over 3.5 eV more weakly than a lone one on PET-MAD. Beyond 6 in the cell further copies bind over 3.5 eV more weakly than a lone one in rev-vdW-DF2, so those rows are forced packings. A real layer may saturate well before that, or take up more by rebuilding the face further.", "whether_the_methods_agree_on_further_copies": {"margin_eV": 0.05, "on_each_member's_sign": {"agree": 4, "disagree": 0}, "on_each_pair's_order": {"agree": 5, "disagree": 0, "too_close_to_tell": 1}}, "doubts": ["Some of these results are doubtful; see the notes after them."], "notes_on_the_results": {"doubts": ["The layer of 1 has no spin in r²SCAN+rVV10, which would make the slab a stronger magnet. Its energy includes rev-vdW-DF2's change with spin less the clean slab's, of -0.02 eV.", "The layer of 1 had the program's warning on its electronic state: unconfirmed state.", "The layer of 2 has no spin in r²SCAN+rVV10, which would make the slab a stronger magnet. Its energy includes rev-vdW-DF2's change with spin less the clean slab's, of -0.01 eV.", "The layer of 2 had the program's warning on its electronic state: unconfirmed state.", "The layer of 3 has no spin in r²SCAN+rVV10, which would make the slab a stronger magnet. Its energy includes rev-vdW-DF2's change with spin less the clean slab's, of -0.01 eV.", "The layer of 4 has no spin in r²SCAN+rVV10, which would make the slab a stronger magnet. Its energy includes rev-vdW-DF2's change with spin less the clean slab's, of -0.01 eV.", "The layer of 4 had the program's warning on its electronic state: unconfirmed state.", "The layer of 5 has no spin in r²SCAN+rVV10, which would make the slab a stronger magnet. Its energy includes rev-vdW-DF2's change with spin less the clean slab's, of -0.02 eV.", "The layer of 6 has no spin in r²SCAN+rVV10, which would make the slab a stronger magnet. Its energy includes rev-vdW-DF2's change with spin less the clean slab's, of -0.02 eV.", "The layer of 7 has no spin in r²SCAN+rVV10, which would make the slab a stronger magnet. Its energy includes rev-vdW-DF2's change with spin less the clean slab's, of -0.02 eV.", "With 4, 7 in the cell, atoms of the slab move by up to 1.0 Å, which the listed structures don't show. So those energies include a lifting of atoms or a rebuilding of the face, which wasn't searched for itself. They can lie several eV a cell above the lowest, so no further copy's energy is listed between such a row and the next."]}, "run_times": ["a search for a fragment's layers with the learned potential PET-MAD (170 atoms): 5,197 s on 16 vCPUs (AMD EPYC).", "anneals by molecular dynamics, and relaxations with a learned potential, and not DFT, 7 runs (100 to 160 atoms): 99 to 137 s each on one shared H100.", "relaxations with a learned potential, and not DFT, 7 runs (100 to 160 atoms): 2 to 3 s each on one shared H100.", "rev-vdW-DF2 relaxation of a slab in our DFT code, 30 runs (90 to 160 atoms): 550 to 4,667 s each on 16 vCPUs (AMD EPYC, Intel Xeon).", "rev-vdW-DF2 single point on a slab in our DFT code, with a search for lower electronic states, 17 runs (90 to 160 atoms): 37 to 5,318 s each on 16 vCPUs (AMD EPYC, Intel Xeon).", "r²SCAN+rVV10 single point on a slab in our DFT code, with a search for lower electronic states, 8 runs (90 to 160 atoms): 142 to 339 s each on 16 vCPUs (AMD EPYC, Intel Xeon).", "optB88-vdW single point on a slab in our DFT code, with a search for lower electronic states, 8 runs (90 to 160 atoms): 550 to 2,073 s each on 16 vCPUs (AMD EPYC, Intel Xeon).", "RPBE single point on a slab in our DFT code, with a search for lower electronic states, 8 runs (90 to 160 atoms): 937 to 4,125 s each on 16 vCPUs (AMD EPYC, Intel Xeon)."]}